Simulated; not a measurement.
{"material": "amorphous SiO₂/largely crystalline HfO₂ with an oxide layer of 75% Ge and 25% Sr", "family": "dipole layers between amorphous silica and largely crystalline hafnia", "design": {"dopant": "Ge", "codopant": "Sr", "share": 25}, "added_cations_1e14_per_cm2": {"Ge": 5.44, "Sr": 1.81}, "method": "Learned potentials made this structure. NEP89 quenched the two films, and PET-MAD relaxed them, and then, with every mass set to 25 u, melted the middle of the stack at 5000 K, held it at 3200 K for 4.5 ps, cooled it to 1400 K in 9 ps and then to 100 K, and relaxed it. r²SCAN at 500 eV (PAW, Γ point, dipole correction) then relaxed it for up to 12 steps, towards 0.12 eV/Å. Atoms tagged 0 stayed where the potentials put them, and those tagged 2 moved as one body. The undoped stacks' and crystalline oxides' values were calculated beforehand in the DFT code, with the same PAW files. A threshold shift is the vacuum step of a blank, which is the same stack with a layer of HfO₂, less this stack's.", "check_against_measurements": "This method missed its check: for six elements, differences between mean shifts were 0.32 V off, where 0.25 was allowed and predicting no change gives 0.44. That supports a large change's direction, and not its size. The other quantities are unchecked. No measured shift was compared for Ge. Measured with Sr alone, in other stacks: the most negative of five caps of unknown dose (Kirsch et al., Applied Physics Letters, 2008), whose shifts were 0.25 to 0.6 V in size (Sivasubramani et al., VLSI Symposium 2007).", "limits": "There is no silicon channel, gate metal or fixed charge, and the layer was put at the interface by hand. The potentials have no explicit long-range electrostatics. PET-MAD's energies favour large dipoles more than r²SCAN's do, so it probably exaggerates differences between layers. The slab's free faces can set its gap. The melt's height is fixed by an assumed volume for each oxide, which the added thickness mostly repeats.", "note": "This is one small glass. Its step scatters from glass to glass by 0.6 to 1.2 V, depending on the layer, so only the mean of many is a prediction. A state's shares are as the DFT code divides it among the atoms, and another division would give other shares.", "zero_of_the_shifts": "The blank only adds HfO₂ to HfO₂, which should shift nothing, yet its vacuum step lies 0.26 ± 0.05 V from that of the stack with no layer, for an unknown cause. So the zero of these shifts is unsure by about that much, and those from the blank were mostly more negative than the measured ones.", "threshold_shift_of_all_cells_V": {"mean": -0.5, "standard_error": 0.07, "cells": 128, "mean_from_the_stack_with_no_layer": -0.235}, "r2SCAN": {"vacuum_step_hafnia_less_silica_eV": -1.108, "slab_gap_eV": 3.782, "highest_filled_state_shares": {"O": 0.94, "Si": 0.0, "Hf": 0.06, "Sr": 0.0, "Ge": 0.0}, "lowest_empty_state_shares": {"O": 0.58, "Si": 0.03, "Hf": 0.09, "Sr": 0.02, "Ge": 0.28}, "threshold_shift_V": 0.192, "largest_force_left_eV_per_angstrom": 0.113, "dopants": {"Ge": {"effective_coordination_number": 4.29, "oxygen_bond_angstrom": 1.776, "share_of_its_oxygens_on_Si": 0.29, "share_of_its_oxygens_on_Hf": 0.52}, "Sr": {"effective_coordination_number": 5.62, "oxygen_bond_angstrom": 2.612, "share_of_its_oxygens_on_Si": 0.77, "share_of_its_oxygens_on_Hf": 0.08}}, "Si_O_Si_bridges": 43, "oxygens_on_one_Si": 10, "O_O_bonds": 0}, "structure_from_the_learned_potentials": {"cell_angstrom": [10.5, 10.5, 30.0], "elements": "O O O O O O O O O O Si O O Si O Si O Si Si Si O O Si O Si Si O O O O O O O O O Si Si Si Si O O O O Si Si Si Si O O O O O O Si O Si Si Si O Si Si O O O Si O O O O O O O O O Hf O O Hf O O O O Hf Hf O Hf Hf O O O O O O O Hf Hf Hf O O O Hf O O O O Hf O O O O O Hf Hf O O O O Hf O O O Hf Hf O O Hf Hf O O O Hf O Hf O O Hf Hf O Hf O Hf O O O O O Sr Ge O O O O Ge O Sr O O Ge Ge O O Ge Ge O O O", "tags": "1111110101100110011011001100011111101000000011001010110101000101010000002122121222221111211211111221122111122212122222112121221122222111112122111111111111111111111111", "positions_angstrom": [[1.819, 5.15, 12.231], [3.83, 6.548, 13.107], [9.276, 10.13, 11.285], [1.096, 0.546, 10.584], [8.15, 7.679, 15.405], [8.217, 5.085, 15.027], [4.453, 9.65, 7.186], [0.007, 4.69, 14.024], [8.537, 1.467, 6.737], [8.307, 7.17, 10.848], [3.415, 5.279, 12.162], [7.376, 3.233, 5.424], [0.946, 4.693, 7.426], [3.73, 2.3, 12.738], [5.612, 10.424, 10.866], [6.876, 3.673, 9.348], [5.668, 2.308, 6.949], [5.631, 10.378, 12.468], [1.504, 2.11, 10.741], [7.638, 4.477, 6.465], [7.54, 4.651, 10.414], [6.95, 2.113, 9.889], [7.037, 1.801, 6.209], [3.736, 7.984, 9.245], [0.403, 4.402, 12.443], [10.272, 10.274, 10.005], [4.227, 7.091, 6.838], [0.634, 2.072, 7.018], [2.06, 8.692, 7.319], [9.387, 9.377, 13.772], [5.081, 1.369, 12.954], [3.853, 5.651, 10.633], [7.144, 10.136, 12.931], [0.582, 2.904, 11.845], [8.155, 10.429, 15.801], [10.15, 5.696, 7.45], [8.948, 9.074, 15.343], [1.544, 3.213, 7.755], [5.978, 0.838, 9.596], [6.539, 0.26, 5.832], [0.088, 8.867, 9.152], [5.784, 6.479, 8.815], [7.687, 3.846, 7.963], [4.573, 2.698, 8.075], [5.118, 7.514, 12.878], [4.722, 6.888, 9.984], [0.469, 8.68, 7.57], [9.09, 5.178, 6.325], [5.501, 7.458, 11.297], [5.279, 3.87, 8.99], [4.816, 9.111, 13.118], [10.352, 9.984, 6.794], [3.019, 2.041, 11.326], [8.728, 0.081, 12.777], [9.738, 0.863, 8.924], [9.795, 4.787, 15.526], [5.798, 6.813, 7.207], [8.763, 5.761, 10.364], [4.536, 1.378, 9.031], [9.944, 0.983, 7.324], [3.575, 8.362, 7.656], [6.29, 6.873, 13.843], [6.461, 5.6, 6.378], [9.774, 5.195, 11.591], [6.073, 9.755, 7.049], [2.687, 1.856, 13.909], [9.519, 5.755, 8.943], [6.605, 8.215, 6.897], [3.15, 3.108, 7.414], [6.627, 10.364, 8.465], [1.504, 2.949, 9.343], [10.481, 7.232, 7.053], [4.675, 1.381, 22.758], [1.31, 5.253, 19.029], [1.173, 8.102, 24.148], [1.17, 9.356, 22.565], [10.302, 9.026, 16.219], [6.422, 5.518, 23.048], [4.609, 7.931, 18.809], [1.175, 6.631, 22.76], [6.421, 4.143, 24.518], [8.169, 9.358, 22.565], [9.922, 5.52, 23.048], [4.674, 2.851, 24.15], [2.805, 3.625, 16.024], [1.048, 3.856, 20.516], [1.458, 9.382, 17.156], [9.885, 5.3, 20.812], [8.172, 6.634, 22.758], [9.883, 10.337, 20.96], [9.837, 3.221, 16.091], [1.176, 4.105, 22.568], [9.783, 7.931, 20.103], [6.393, 10.478, 20.912], [2.883, 6.533, 19.302], [0.969, 9.06, 20.441], [2.745, 1.43, 19.152], [2.924, 1.703, 24.575], [2.922, 4.144, 24.526], [7.884, 9.517, 18.544], [8.296, 3.726, 20.519], [9.918, 1.704, 24.575], [2.924, 6.955, 24.576], [6.502, 2.829, 20.274], [2.855, 2.752, 20.653], [6.334, 6.582, 19.292], [3.072, 8.718, 16.308], [6.422, 9.395, 24.523], [8.173, 1.386, 22.749], [4.673, 6.633, 22.756], [3.076, 0.154, 20.869], [9.92, 0.268, 23.049], [4.758, 3.756, 20.41], [6.421, 6.952, 24.575], [9.922, 6.954, 24.574], [4.678, 9.357, 22.563], [4.67, 4.106, 22.567], [2.922, 0.269, 23.048], [8.08, 6.381, 18.571], [9.924, 2.688, 20.804], [1.172, 1.381, 22.765], [8.171, 9.278, 20.504], [4.674, 8.102, 24.148], [1.377, 10.333, 18.939], [2.923, 9.395, 24.517], [8.172, 2.852, 24.144], [4.701, 9.4, 20.447], [4.118, 2.893, 18.424], [8.172, 4.11, 22.562], [6.427, 1.701, 24.572], [8.172, 8.103, 24.149], [9.921, 4.146, 24.519], [6.425, 0.266, 23.047], [3.435, 6.317, 17.146], [4.358, 0.168, 18.653], [4.279, 4.48, 17.023], [10.048, 6.276, 18.744], [5.578, 9.352, 16.555], [1.172, 2.854, 24.152], [5.986, 6.853, 16.906], [2.923, 5.516, 23.052], [9.917, 9.396, 24.52], [6.463, 8.033, 20.588], [2.098, 0.888, 16.734], [2.827, 8.077, 20.605], [2.999, 5.303, 20.931], [8.816, 7.063, 13.031], [10.105, 2.816, 17.808], [6.699, 1.404, 17.403], [8.828, 1.553, 13.301], [9.155, 4.044, 18.608], [9.518, 1.189, 17.972], [2.933, 1.943, 15.634], [6.479, 5.289, 20.86], [7.257, 2.44, 14.842], [4.734, 5.259, 18.984], [1.136, 2.689, 18.652], [4.496, 7.926, 16.977], [5.22, 0.444, 17.141], [1.249, 7.776, 18.508], [4.655, 1.508, 15.855], [8.092, 0.34, 17.51], [6.836, 6.2, 15.461], [5.812, 4.628, 15.731], [4.112, 3.897, 12.744], [10.26, 5.803, 16.661]]}, "structure_after_r2SCAN": {"cell_angstrom": [10.5, 10.5, 30.0], "elements": "O O O O O O O O O O Si O O Si O Si O Si Si Si O O Si O Si Si O O O O O O O O O Si Si Si Si O O O O Si Si Si Si O O O O O O Si O Si Si Si O Si Si O O O Si O O O O O O O O O Hf O O Hf O O O O Hf Hf O Hf Hf O O O O O O O Hf Hf Hf O O O Hf O O O O Hf O O O O O Hf Hf O O O O Hf O O O Hf Hf O O Hf Hf O O O Hf O Hf O O Hf Hf O Hf O Hf O O O O O Sr Ge O O O O Ge O Sr O O Ge Ge O O Ge Ge O O O", "tags": "1111110101100110011011001100011111101000000011001010110101000101010000002122121222221111211211111221122111122212122222112121221122222111112122111111111111111111111111", "positions_angstrom": [[1.987, 5.208, 12.166], [4.05, 6.567, 13.111], [9.252, 10.137, 11.211], [1.098, 0.572, 10.601], [8.388, 8.056, 15.256], [8.473, 5.476, 14.915], [4.453, 9.65, 7.186], [0.208, 4.945, 13.923], [8.537, 1.467, 6.737], [8.29, 7.151, 10.849], [3.58, 5.332, 12.151], [7.376, 3.233, 5.424], [0.946, 4.693, 7.426], [3.824, 2.372, 12.665], [5.646, 10.436, 10.872], [6.876, 3.673, 9.348], [5.668, 2.308, 6.949], [5.704, 10.434, 12.474], [1.544, 2.132, 10.748], [7.638, 4.477, 6.465], [7.579, 4.617, 10.43], [6.948, 2.114, 9.882], [7.037, 1.801, 6.209], [3.736, 7.984, 9.245], [0.547, 4.511, 12.379], [10.293, 10.288, 9.986], [4.227, 7.091, 6.838], [0.634, 2.072, 7.018], [2.06, 8.692, 7.319], [9.61, 9.733, 13.662], [5.138, 1.419, 12.915], [3.966, 5.691, 10.621], [7.228, 10.199, 12.91], [0.688, 2.98, 11.858], [8.394, 10.829, 15.62], [10.15, 5.696, 7.45], [9.178, 9.456, 15.226], [1.544, 3.213, 7.755], [5.978, 0.838, 9.596], [6.539, 0.26, 5.832], [0.088, 8.867, 9.152], [5.784, 6.479, 8.815], [7.687, 3.846, 7.963], [4.573, 2.698, 8.075], [5.271, 7.612, 12.822], [4.766, 6.945, 9.975], [0.469, 8.68, 7.57], [9.09, 5.178, 6.325], [5.554, 7.588, 11.23], [5.279, 3.87, 8.99], [4.887, 9.177, 13.126], [10.352, 9.984, 6.794], [3.076, 2.063, 11.284], [8.755, 0.276, 12.656], [9.738, 0.863, 8.924], [10.034, 5.151, 15.422], [5.798, 6.813, 7.207], [8.779, 5.751, 10.372], [4.536, 1.378, 9.031], [9.944, 0.983, 7.324], [3.575, 8.362, 7.656], [6.547, 7.104, 13.701], [6.461, 5.6, 6.378], [9.898, 5.26, 11.523], [6.073, 9.755, 7.049], [2.76, 2.103, 13.861], [9.519, 5.755, 8.943], [6.605, 8.215, 6.897], [3.15, 3.108, 7.414], [6.627, 10.364, 8.465], [1.504, 2.949, 9.343], [10.481, 7.232, 7.053], [4.956, 2.013, 22.553], [1.595, 5.802, 18.825], [1.454, 8.734, 23.942], [1.451, 9.988, 22.359], [10.513, 9.438, 16.122], [6.702, 6.149, 22.842], [4.876, 8.521, 18.596], [1.456, 7.262, 22.555], [6.702, 4.774, 24.312], [8.45, 9.99, 22.36], [10.203, 6.151, 22.842], [4.955, 3.482, 23.944], [3.031, 4.172, 15.79], [1.303, 4.422, 20.327], [1.675, 9.94, 17.009], [10.163, 5.903, 20.577], [8.453, 7.265, 22.552], [10.156, 10.917, 20.75], [10.089, 3.6, 15.988], [1.456, 4.736, 22.362], [10.013, 8.515, 19.884], [6.677, 11.079, 20.708], [3.149, 7.122, 19.104], [1.215, 9.609, 20.269], [3.019, 1.988, 18.985], [3.205, 2.334, 24.37], [3.203, 4.775, 24.321], [8.014, 10.019, 18.348], [8.524, 4.335, 20.324], [10.198, 2.336, 24.37], [3.205, 7.586, 24.37], [6.744, 3.424, 20.088], [3.118, 3.354, 20.469], [6.6, 7.171, 19.07], [3.286, 9.29, 16.183], [6.703, 10.026, 24.318], [8.454, 2.017, 22.544], [4.953, 7.264, 22.551], [3.398, 0.766, 20.679], [10.201, 0.9, 22.843], [5.009, 4.359, 20.224], [6.702, 7.583, 24.369], [10.203, 7.585, 24.368], [4.959, 9.989, 22.357], [4.95, 4.737, 22.361], [3.203, 0.9, 22.842], [8.346, 6.868, 18.373], [10.16, 3.302, 20.648], [1.452, 2.012, 22.559], [8.436, 9.868, 20.306], [4.955, 8.734, 23.942], [1.673, 10.862, 18.798], [3.204, 10.027, 24.311], [8.453, 3.484, 23.938], [4.999, 9.996, 20.241], [4.356, 3.471, 18.234], [8.453, 4.742, 22.356], [6.708, 2.333, 24.367], [8.452, 8.734, 23.943], [10.202, 4.777, 24.314], [6.706, 0.897, 22.842], [3.692, 6.888, 16.936], [4.659, 0.752, 18.46], [4.491, 5.023, 16.848], [10.319, 6.819, 18.551], [5.793, 9.907, 16.293], [1.453, 3.485, 23.947], [6.241, 7.397, 16.727], [3.204, 6.147, 22.847], [10.198, 10.027, 24.315], [6.736, 8.608, 20.389], [2.347, 1.452, 16.682], [3.101, 8.671, 20.401], [3.286, 5.918, 20.732], [9.156, 7.374, 12.896], [10.321, 3.244, 17.707], [6.98, 1.924, 17.124], [8.754, 1.806, 12.993], [9.379, 4.523, 18.421], [9.778, 1.592, 17.824], [3.126, 2.47, 15.522], [6.752, 5.891, 20.654], [7.372, 2.915, 14.594], [5.0, 5.839, 18.779], [1.364, 3.201, 18.524], [4.744, 8.483, 16.771], [5.474, 0.991, 16.924], [1.492, 8.324, 18.34], [4.868, 2.093, 15.69], [8.331, 0.814, 17.3], [7.114, 6.62, 15.354], [6.084, 5.08, 15.655], [4.299, 3.94, 12.655], [10.534, 6.228, 16.478]]}, "run_times": ["melt and quench of 2 cells with the learned potential PET-MAD, 64 runs (166 atoms): 2,012 to 7,295 s each on 4 vCPUs (AMD EPYC, Intel Xeon).", "r²SCAN relaxation, 128 runs (166 atoms): 103 to 1,021 s each on 16 vCPUs (AMD EPYC, Intel Xeon).", "HSE06 single point, 4 runs (166 atoms): 735 to 802 s each on 16 vCPUs (AMD EPYC, Intel Xeon)."]}